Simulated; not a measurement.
{"title": "On bare CoO(100), one Co atom takes 2 Cl and then 1 PMe₃", "sort": "ligand addition", "process": "A model of a step in thermal atomic layer etching. Materials and reagents are varied systematically, so this pair needn't be a known or workable etch.", "surface": "bare CoO(100). The reacting atom is one of the top Co atoms, chosen for its low coordination. It starts with 5 O as neighbours.", "notation": "Each energy is that of its equation's right side less the left, so it's negative where energy is released. What isn't in square brackets is a gas. PMe₃ is trimethylphosphine.", "series": [{"series": "On oxides, a metal atom takes 2 Cl and then 1 PMe₃", "what_changes": "the surface", "here": "bare CoO(100)"}, {"series": "On the (100) face of a rock-salt oxide, a metal atom takes 2 Cl and then 1 PMe₃", "what_changes": "the compound", "here": "CoO"}, {"series": "On bare CoO(100), one Co atom takes 2 Cl and then 1 of a neutral base", "what_changes": "the ligand", "here": "PMe₃"}, {"series": "On bare CoO(100), one Co atom takes 2 Cl and then one PMe₃ after another", "what_changes": "their number", "here": 1}], "method": {"slab": "The slab was cut from the crystal, at r²SCAN+rVV10's lattice, as a stoichiometric and nonpolar one whose ending the learned potential PET-MAD chose. Both its sides were relaxed in r²SCAN+rVV10 before its lowest atoms were held. Its ions start in high spin, in an antiferromagnetic order. The searches for lower electronic states keep that order, and no Hubbard U is used. For this record DFT relaxed all but the 32 held atoms of the slab's 128 (Co₆₄O₆₄), in a periodic cell of 11.94 by 12.27 Å at 76° (1.42 nm²) that is 25 Å high.", "dft": "Plane-wave PAW DFT in our DFT code, with a cutoff of 570 eV (around which the plane waves fade out), the Γ point alone, Gaussian smearing of 0.02 eV and a dipole correction. Each gas is one molecule in a box, at the same cutoff. Structures were converged on r²SCAN+rVV10's own forces, to 0.03 eV/Å unless a doubt says otherwise, by our optimiser, in which a learned potential only chooses the next point. Each energy is then a single point with a search for lower electronic states, magnetic ones included. The values in HSE06-D3(BJ), rev-vdW-DF2 and RPBE are such single points on r²SCAN+rVV10's structures, and not those methods' own minima or saddles. RPBE has no dispersion term, so can put a state that dispersion binds, as it does a large adsorbed molecule, far too high.", "search": "Each changed surface was searched with the potential PET-MAD-S 1.6, learned from r²SCAN without spin, with D3(BJ) added, in 480 to 864 relaxations from random starts, short hot dynamics, ligands placed anew, hops of anions and hops of protons. That potential was shown Mg in place of Co, and Zn for the reacting atom, and in a second search Co itself there, for low spin. The lowest forms were then annealed and ranked again by a second learned potential, for further starts. Only forms in which every ligand is whole and bonded to the reacting atom, and no other metal atom has moved by over 1.6 Å, were counted. Those counts include a deeper search, from new starts and with more moves of anions, for the surface with 2 Cl on its Co atom and 2 H on its O atoms, the surface with 2 Cl and 1 PMe₃ on its Co atom and 2 H on its O atoms and the surface without its Co atom and with 2 H in its place. Some of its starts had the Cl and OH where other ligands' searches had put them. The vacancy was also searched without the limit on moves, which gained 0.1 eV at most. Molecules' shapes and spins were searched with the learned potential OrbMol-v2. DFT relaxed the lowest one or few of each, and its own lowest is given. A lower form may exist.", "crystal": "The bulk crystal is CoO in the space group Fm-3m, relaxed in r²SCAN+rVV10, with a 8×8×8 mesh of k-points. It starts as an antiferromagnet, and its largest moment in μB ends at 2.6 in HSE06-D3(BJ), 2.4 in RPBE, 2.4 in rev-vdW-DF2 and 2.5 in r²SCAN+rVV10."}, "known_errors": ["This sort of step hasn't been checked against measurements on surfaces.", "A search with twice the effort and another seed led DFT to a form of one of the changed surfaces over 0.1 eV lower in 11 of 46 repeated cases (by up to 1.33 eV). Those repeats were made without any deeper search. On halides, slabs with 1.5 to 2.1 times the atoms changed 12 cases' energies by 0.076 eV on average (2.1% of their mean size), and by at most 0.22. VASP, on the same structures and where it found the same total moments, changed 26 cases' energies by 0.035 eV on average (1.3% of their mean size), and by at most 0.18. A finer k-mesh changed 24 cases' energies by 0.007 eV on average (0.2% of their mean size), and by at most 0.08.", "With two or more ligands on the atom, one search alone can miss a far lower form. ", "Molecules and crystals passed our check of the changes between like cases, against measured or tabulated enthalpies, which include the vibrations that these energies lack. r²SCAN+rVV10's mean errors, with their shares of the enthalpies' mean size, were 0.17 eV (5%) for 19 sublimations of halides, 0.10 eV (9%) for 13 gaseous dimers and adducts, 0.31 eV (33%) for 9 gas reactions that each exchange two to four F for Cl (half of it from InF₃ alone) and 0.33 eV (35%) for 4 reactions that form gaseous acetylacetonates. In the first two groups its values mostly lie above the enthalpies. On r²SCAN+rVV10's structures the four shares were 4, 8, 50 and 52% in HSE06-D3(BJ); 11, 10, 39 and 46% in rev-vdW-DF2; 43, 42, 41 and 53% in RPBE; 4, 5, 35 and 24% in ωB97M-V.", "Energies are electronic ones, extrapolated to no smearing, with no zero-point, thermal or entropy terms and no spin–orbit coupling. They hold for this slab and coverage, and the slab's size wasn't varied for this case.", "These are differences between minima. No barrier was calculated, nor any decomposition of the ligands, and each gas is the one written molecule, though some would condense or form larger ones."], "doubts": ["Some of these results are doubtful; see the notes after them."], "values": [{"quantity": "energy to take up the last ligand", "definition": "[the surface with 2 Cl on its Co atom and 2 H on its O atoms] + PMe₃ → [the surface with 2 Cl and 1 PMe₃ on its Co atom and 2 H on its O atoms]", "eV": {"r²SCAN+rVV10": -1.46, "HSE06-D3(BJ)": -1.12, "rev-vdW-DF2": -1.53, "RPBE": -0.45}, "agreement": "The 3 methods with dispersion agree on the sign, and span 0.41 eV, or 28% of r²SCAN+rVV10's value. RPBE, without dispersion, has the same sign as r²SCAN+rVV10."}, {"quantity": "energy for the atom to leave with its ligands", "definition": "[the surface with 2 Cl and 1 PMe₃ on its Co atom and 2 H on its O atoms] → [the surface without its Co atom and with 2 H in its place] + CoCl₂(PMe₃)", "eV": {"r²SCAN+rVV10": 3.24, "HSE06-D3(BJ)": 3.14, "rev-vdW-DF2": 2.96, "RPBE": 0.96}, "agreement": "The 3 methods with dispersion agree on the sign, and span 0.28 eV, or 9% of r²SCAN+rVV10's value. RPBE, without dispersion, has the same sign as r²SCAN+rVV10."}, {"quantity": "energy of the whole removal from this site", "definition": "[the starting surface] + 2 HCl + PMe₃ → [the surface without its Co atom and with 2 H in its place] + CoCl₂(PMe₃)", "eV": {"r²SCAN+rVV10": -1.46, "HSE06-D3(BJ)": -1.17, "rev-vdW-DF2": -2.01, "RPBE": -1.82}, "agreement": "The 3 methods with dispersion agree on the sign, and span 0.84 eV, or 58% of r²SCAN+rVV10's value. RPBE, without dispersion, has the same sign as r²SCAN+rVV10."}, {"quantity": "energy of the whole removal from the bulk crystal", "definition": "[one Co atom's share of the bulk crystal] + 2 HCl + PMe₃ → CoCl₂(PMe₃) + H₂O", "eV": {"r²SCAN+rVV10": -0.8, "HSE06-D3(BJ)": -0.87, "rev-vdW-DF2": -1.01, "RPBE": -1.62}, "agreement": "The 3 methods with dispersion agree on the sign, and span 0.21 eV, or 26% of r²SCAN+rVV10's value. RPBE, without dispersion, has the same sign as r²SCAN+rVV10."}], "notes": ["For CoCl₂(PMe₃), a form whose total moment is 2 μB smaller lies only 0.08 eV higher in r²SCAN+rVV10. The other methods didn't calculate it.", "In rev-vdW-DF2 a slab has next to no gap where r²SCAN+rVV10 gives it one, so those values are less sure.", "HSE06-D3(BJ)'s values are less sure, since the program warned of the starting surface, the surface with 2 Cl on its Co atom and 2 H on its O atoms, the surface with 2 Cl and 1 PMe₃ on its Co atom and 2 H on its O atoms and the surface without its Co atom and with 2 H in its place (dispersion reference change).", "D3's coefficients for Co switch near these structures, by a step of about 0.08 eV for each such atom, so HSE06-D3(BJ)'s values, and any that build on them, are less sure."], "states": {"about": "All of these are r²SCAN+rVV10's, unless a key names another method. An atom's number is its place in the cell, and a bonded neighbour is any atom within about 1.3 times the sum of the covalent radii. Atoms' moments are Hirshfeld's. A slab's gap and edges are those of the whole thin slab at its k-points, surface states and underside included, so they aren't the material's own. Where a molecule has no bound empty level, its LUMO is a state of its box. The dipole is the whole cell's, and is positive where its positive end is on top. Numbers differ from state to state. Positions are those of the reacting atom, its ligands and their bonded neighbours, or of the atoms around a vacancy, with the vacuum along +z.", "each": [{"state": "the starting surface", "formula": "Co₆₄O₆₄", "bonded_neighbours_Å": {"Co55": "O103 2.09, O106 2.09, O81 2.10, O108 2.12, O105 2.12"}, "bonds_that_tie_it_to_the_surface_Å": {"Co55": [2.09, 2.09, 2.1, 2.12, 2.12]}, "bader_charges_e": {"Co55": 1.3}, "moments_muB": {"cell": 0.0, "Co55": 2.58, "sizes on the other Co": "2.53 to 2.58"}, "gap_eV": {"r²SCAN+rVV10": 1.05, "HSE06-D3(BJ)": 3.11}, "band_edges_from_the_vacuum_eV": {"r²SCAN+rVV10": {"highest_filled": -4.02, "lowest_empty": -2.96}, "HSE06-D3(BJ)": {"highest_filled": -5.07, "lowest_empty": -1.96}}, "dipole_e_Å": -0.01, "positions_Å": "Co55 2.99 6.04 12.30; O81 2.99 5.98 10.21; O103 1.49 7.51 12.33; O105 1.49 4.53 12.33; O106 4.48 7.51 12.33; O108 4.48 4.53 12.33"}, {"state": "the surface with 2 Cl on its Co atom and 2 H on its O atoms", "formula": "Co₆₄H₂O₆₄Cl₂", "other_starts_relaxed_by_dft_lie_higher_by_eV": [0.23, 0.6], "bonded_neighbours_Å": {"Co55": "O103 1.99, O105 2.00, Cl130 2.26, Cl131 2.31", "H129": "O108 0.98", "H132": "O106 0.98"}, "bonds_that_tie_it_to_the_surface_Å": {"Co55": [1.99, 2.0]}, "ligands'_bonds_to_metal_atoms_Å": ["Cl: Cl130–Co55 2.26", "Cl: Cl131–Co50 2.34, Cl131–Co55 2.31"], "rise_from_its_starting_place_Å": 1.15, "bader_charges_e": {"Co55": 1.17, "Cl130": -0.68, "Cl131": -0.64, "sum over the ligands": -1.31}, "moments_muB": {"cell": 0.0, "Co55": 2.49, "sizes on the other Co": "2.53 to 2.59"}, "gap_eV": {"r²SCAN+rVV10": 0.96, "HSE06-D3(BJ)": 3.18}, "dipole_e_Å": -0.66}, {"state": "the surface with 2 Cl and 1 PMe₃ on its Co atom and 2 H on its O atoms", "formula": "Co₆₄PC₃H₁₁O₆₄Cl₂", "other_starts_relaxed_by_dft_lie_higher_by_eV": [0.0, 0.05, 0.05, 0.05], "bonded_neighbours_Å": {"Co55": "O103 2.02, O105 2.04, P132 2.30, Cl145 2.56, Cl129 2.56", "H130": "O108 0.98", "H131": "O106 0.98"}, "bonds_that_tie_it_to_the_surface_Å": {"Co55": [2.02, 2.04]}, "ligands'_bonds_to_metal_atoms_Å": ["Cl: Cl129–Co55 2.56, Cl129–Co62 2.43", "PMe₃: P132–Co55 2.30", "Cl: Cl145–Co55 2.56, Cl145–Co56 2.43"], "rise_from_its_starting_place_Å": 1.28, "bader_charges_e": {"Co55": 1.01, "Cl129": -0.69, "P132": 1.74, "Cl145": -0.69, "sum over the ligands": -1.19}, "moments_muB": {"cell": 0.0, "Co55": 2.38, "sizes on the other Co": "2.52 to 2.60"}, "gap_eV": {"r²SCAN+rVV10": 0.8, "HSE06-D3(BJ)": 2.92}, "band_edges_from_the_vacuum_eV": {"r²SCAN+rVV10": {"highest_filled": -3.99, "lowest_empty": -3.19}, "HSE06-D3(BJ)": {"highest_filled": -4.97, "lowest_empty": -2.05}}, "dipole_e_Å": 0.01, "positions_Å": "Co55 1.77 6.03 13.58; Co56 2.91 9.05 12.44; Co62 2.89 2.96 12.44; O103 1.33 7.52 12.29; O105 1.32 4.52 12.29; O106 4.87 7.51 12.42; O108 4.86 4.51 12.37; Cl129 3.01 4.04 14.62; H130 4.32 4.66 13.17; H131 4.34 7.38 13.23; P132 0.34 6.01 15.38; C133 1.22 6.01 16.97; C134 -0.79 7.43 15.55; C135 -0.76 4.56 15.55; H136 1.85 6.90 17.02; H137 0.51 6.00 17.80; H138 1.86 5.13 17.02; H139 -1.46 7.48 14.70; H140 -0.19 8.34 15.56; H141 -1.37 7.37 16.48; H142 -0.15 3.66 15.53; H143 -1.33 4.59 16.48; H144 -1.45 4.52 14.70; Cl145 2.99 8.02 14.64"}, {"state": "PMe₃", "formula": "PC₃H₉", "bader_charges_e": {"P1": 1.6}}, {"state": "the surface without its Co atom and with 2 H in its place", "formula": "Co₆₃H₂O₆₄", "other_starts_relaxed_by_dft_lie_higher_by_eV": [0.19], "bonded_neighbours_Å": {"H128": "O105 0.97", "H129": "O104 0.97", "O105": "H128 0.97, Co59 2.07, Co49 2.09, Co25 2.14", "O80": "Co27 2.03, Co23 2.03, Co25 2.05, Co47 2.07, Co14 2.07", "O104": "H129 0.97, Co61 2.03, Co54 2.04, Co27 2.22", "O102": "Co52 2.01, Co55 2.03, Co50 2.05, Co14 2.11", "O107": "Co60 1.94, Co61 2.02, Co59 2.02, Co47 2.08", "Co55": "O102 2.03, O78 2.03, O99 2.03, O96 2.07", "Co61": "O111 2.00, O107 2.02, O104 2.03, O84 2.10", "Co50": "O103 2.00, O73 2.02, O98 2.05, O102 2.05"}, "moments_muB": {"cell": -3.0, "sizes on the other Co": "2.52 to 2.58"}, "gap_eV": {"r²SCAN+rVV10": 1.03, "HSE06-D3(BJ)": 3.08}, "dipole_e_Å": 0.06, "positions_Å": "Co50 -0.12 6.24 12.24; Co55 2.77 9.10 12.23; Co61 3.20 2.97 12.32; O80 2.99 5.97 10.12; O102 1.33 7.68 12.38; O104 1.61 4.23 12.49; O105 4.66 7.39 12.37; O107 4.70 4.32 12.35; H128 3.91 7.10 12.92; H129 1.80 4.95 13.10"}, {"state": "CoCl₂(PMe₃)", "formula": "CoPC₃H₉Cl₂", "other_starts_relaxed_by_dft_lie_higher_by_eV": [0.08], "bonded_neighbours_Å": {"Co1": "Cl2 2.12, Cl3 2.14, P4 2.30"}, "bader_charges_e": {"Co1": 0.97, "Cl2": -0.62, "Cl3": -0.63, "P4": 1.78}, "moments_muB": {"molecule": 3.0, "Co1": 2.5, "Cl2": 0.19, "Cl3": 0.18}, "homo_lumo_gap_eV": {"r²SCAN+rVV10": 1.76, "HSE06-D3(BJ)": 3.66}, "positions_Å": "Co1 8.62 6.76 10.42; Cl2 10.28 5.73 11.26; Cl3 6.50 7.06 10.51; P4 9.20 8.19 8.70; C5 8.33 7.80 7.15; C6 8.73 9.91 9.04; C7 10.95 8.25 8.26; H8 7.26 7.80 7.34; H9 8.57 8.53 6.38; H10 8.62 6.80 6.81; H11 9.28 10.28 9.91; H12 7.67 9.95 9.27; H13 8.95 10.55 8.18; H14 11.13 8.95 7.44; H15 11.53 8.55 9.13; H16 11.29 7.26 7.96"}, {"state": "HCl", "formula": "HCl", "bonded_neighbours_Å": {"H1": "Cl2 1.28"}, "bader_charges_e": {"H1": 0.29, "Cl2": -0.29}}, {"state": "H₂O", "formula": "H₂O", "bonded_neighbours_Å": {"H1": "O2 0.96"}, "bader_charges_e": {"H1": 0.57, "O2": -1.14}}]}, "notes_on_the_results": {"doubts": ["In the surface with 2 Cl and 1 PMe₃ on its Co atom and 2 H on its O atoms two Co atoms are only 2.35 Å apart, against 2.93 at the start, so they may have bonded.", "The relaxation of the surface without its Co atom and with 2 H in its place ran out of steps, with a largest force of 0.04 eV/Å."]}, "run_times": ["r²SCAN+rVV10 relaxation in our DFT code, with the learned potential PET-MAD choosing the steps, 19 runs (128 to 145 atoms): 1,036 to 7,988 s each on 16 vCPUs (AMD EPYC, Intel Xeon).", "r²SCAN+rVV10 single point in our DFT code, with a search for lower electronic states, 15 runs (128 to 145 atoms): 737 to 3,057 s each on 16 vCPUs (AMD EPYC, Intel Xeon).", "search for low forms with the learned potential PET-MAD and D3(BJ), 20 runs (129 to 145 atoms): 798 to 3,514 s each on 16 vCPUs (AMD EPYC, Intel Xeon).", "search for low forms with the learned potential PET-MAD and D3(BJ) (128 atoms): 2,340 s on 32 vCPUs (AMD EPYC).", "rev-vdW-DF2 single point in our DFT code, with a search for lower electronic states, 5 runs (128 to 145 atoms): 273 to 742 s each on 16 vCPUs (AMD EPYC, Intel Xeon).", "RPBE single point in our DFT code, with a search for lower electronic states, 5 runs (128 to 145 atoms): 714 to 1,137 s each on 16 vCPUs (AMD EPYC, Intel Xeon, Intel Xeon 6975P-C).", "HSE06-D3(BJ) single point in our DFT code, with a search for lower electronic states (128 atoms): 78 s on one H200.", "anneals by molecular dynamics, and relaxations with a learned potential, and not DFT, 4 runs (129 to 145 atoms): 81 to 148 s each on one shared H100.", "HSE06-D3(BJ) single point in our DFT code, with a search for lower electronic states, 2 runs (132 to 145 atoms): 106 to 199 s each on one H100.", "search for a molecule's low forms with the learned potential OrbMol-v2, 4 runs (2 to 16 atoms): 8 to 62 s each on 8 vCPUs (AMD EPYC).", "r²SCAN+rVV10 relaxation of a molecule in our DFT code, with the learned potential OrbMol-v2 choosing the steps, 5 runs (2 to 16 atoms): 13 to 570 s each on 16 vCPUs (AMD EPYC, Intel Xeon).", "r²SCAN+rVV10 single point of a molecule in our DFT code, with a search for lower electronic states, 3 runs (2 to 13 atoms): 32 to 38 s each on 8 vCPUs (AMD EPYC).", "rev-vdW-DF2 single point of a molecule in our DFT code, with a search for lower electronic states, 3 runs (2 to 13 atoms): 18 to 22 s each on 8 vCPUs (AMD EPYC).", "RPBE single point of a molecule in our DFT code, with a search for lower electronic states, 3 runs (2 to 13 atoms): 9 to 13 s each on 8 vCPUs (AMD EPYC).", "HSE06-D3(BJ) single point of a molecule in our DFT code, with a search for lower electronic states, 3 runs (2 to 13 atoms): 17 to 32 s each on 8 vCPUs (AMD EPYC).", "ωB97M-V single point of a molecule in our DFT code, with a search for lower electronic states, 3 runs (2 to 13 atoms): 60 to 83 s each on 8 vCPUs (AMD EPYC).", "HSE06-D3(BJ) single point in our DFT code, with a search for lower electronic states, 2 runs (129 atoms): 5,246 to 6,693 s each on 16 vCPUs (AMD EPYC).", "r²SCAN+rVV10 single point of a molecule in our DFT code, with a search for lower electronic states, 2 runs (16 atoms): 144 to 240 s each on 16 vCPUs (AMD EPYC).", "rev-vdW-DF2 single point of a molecule in our DFT code, with a search for lower electronic states (16 atoms): 92 s on 16 vCPUs (AMD EPYC).", "RPBE single point of a molecule in our DFT code, with a search for lower electronic states (16 atoms): 57 s on 16 vCPUs (AMD EPYC).", "HSE06-D3(BJ) single point of a molecule in our DFT code, with a search for lower electronic states (16 atoms): 26 s on one H200.", "ωB97M-V single point of a molecule in our DFT code, with a search for lower electronic states (16 atoms): 32 s on one H200.", "r²SCAN+rVV10 single point of the bulk crystal in our DFT code, with a search for lower electronic states (4 atoms): 20 s on 16 vCPUs (AMD EPYC).", "rev-vdW-DF2 single point of the bulk crystal in our DFT code, with a search for lower electronic states (4 atoms): 9 s on 16 vCPUs (AMD EPYC).", "RPBE single point of the bulk crystal in our DFT code, with a search for lower electronic states (4 atoms): 10 s on 16 vCPUs (AMD EPYC).", "HSE06-D3(BJ) single point of the bulk crystal in our DFT code, with a search for lower electronic states (4 atoms): 21 s on one H200."]}